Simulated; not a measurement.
{"film": "amorphous In–Ga–Zn oxide (In:Ga:Zn = 3:2:1)", "defect": "one added H", "method": "Plane-wave PAW DFT in VASP 6.6.1, with the potentials In_d, Ga_d_GW, Zn, O and H, at 450 eV, in a periodic amorphous cell of about 72 metal atoms, made self-consistent at the one k-point (¼, ¼, ¼). Each run begins with a rough one in PBEsol, which in a charged cell gives a BRMIX warning, as it starts from neutral atoms. Every run is a single point at a structure that r²SCAN relaxed in our DFT code, in a cell that a learned potential had quenched. A defect's structure is a minimum from a search about one site. It needn't be the lowest there, nor its charge the stable one. The cell has one defect for about 100 O, and a uniform background cancels any charge. Its O are matched to the perfect film's by the least movement, which also names any vacant site, and a distance from the defect is from the nearest of that site and its H. The O K edge is the absorption of X-rays by one O's 1s electron, in the dipole approximation, as the mean of three polarisations. The cell is made self-consistent, without spin, with a whole 1s electron or half of one taken from that O and from the cell, in the meta-GGA r²SCAN or LAK. With that density held, the empty levels are found at four special k-points. A line's energy is its level, plus the cost in total energy of the whole hole in the same functional, plus one constant for each method, which puts crystalline ZnO's highest peak at 537.6 eV, the median of seven published spectra, which span 1.1 eV. Lines are Gaussians, 1 eV wide at half height, and there are no vibrations or excitations of a second electron. Everything is for 528 to 548 eV. The edge is where the cross-section first reaches 0.25 Mb, the mean energy is weighted by it, and a peak is a maximum that stands out by 3% of the highest. An initial-state shift is the depth of r²SCAN's 1s level with no hole, less the mean in the perfect cell. For that, the levels of the half of the atoms that lie furthest from the defect are aligned with the perfect cell's. The O is the hydroxyl's, or at a vacancy the one within 4 Å whose level the vacancy changes most, up or down. It's compared with the O at the same site of the perfect film. A film's spectrum would be the mean over all its O. The initial-state shifts aren't corrected for the charged defect's periodic images or background. In, Ga and Zn count as bonded to O within 2.65, 2.35 and 2.5 Å, and to H within 2.45, 2.2 and 2.25, and H to O within 1.3.", "film's_making": "The film is modelled by 8 cubic, periodic and stoichiometric cells of 174 atoms, with no surface and no hydrogen of their own. A learned potential cooled each from a melt, at 10 K/ps from 1,900 to 700 K, at no pressure. r²SCAN relaxed the cells to zero pressure, though a cube keeps a shear stress of about 1 GPa, and aged them: it put a vacancy (neutral, and +2) or a proton at each O, or a hydride beside each metal atom, relaxed, undid that and relaxed again, and kept any form that was over 0.04 eV lower with no O–O or metal–metal bond. A wider search can still find lower ones. A sputtered or ALD film isn't made so, and its structure may differ.", "known_errors": "At three sites in r²SCAN with a whole hole, a 3×3×3 mesh in place of the four k-points changed the cross-section by 1% on average, and moved the edge and peaks by at most 0.1 eV, though a faint peak can come or go. No larger cell was tried, and no second code has repeated a spectrum.", "lab_check": "Six measured peaks of crystalline β-Ga₂O₃, In₂O₃ and Mg(OH)₂ were compared with our nearest ones. On the scale that we had fixed beforehand, from the highest peaks of ZnO and MgO, r²SCAN's with a whole hole were 1.0 eV off on average, or 30% of the peaks' spacing, which misses our bar of 15%. That matched different peaks of MgO, so after seeing the spectra we set the scale here on ZnO alone. On it the miss is 0.5 eV (15%) with a whole hole in either functional, which is no fresh test. Half a hole does as well on the oxides, but gives no separate first peak in the hydroxide. The heights weren't checked, and we found no measured spectrum of a film like these or of a defect.", "series": "O K edges: added H atoms in amorphous In–Ga–Zn oxide (In:Ga:Zn = 3:2:1)", "cell": {"name": "cell 1, site 94", "atoms_with_no_defect": "In36 Ga24 Zn12 O102", "side_Å": 13.07, "film's_density_g/cm³": 6.15}, "charge": "+1", "hydrogen_is": "a hydroxyl", "atoms_within_4_Å_of_the_defect_or_described_below,_by_their_numbers_in_this_cell,_xyz_in_Å": "H 174: 0.00 0.00 0.00; O 94: 0.24 -0.04 -0.95; O 87: -0.68 -0.52 1.57; In 5: -0.33 -2.00 -1.40; O 90: 1.72 1.71 0.79; In 18: 1.97 1.25 -1.34; In 16: 0.98 0.20 2.51; O 84: -2.33 1.13 -0.88; In 23: -2.68 0.09 1.03; Ga 44: -1.05 1.85 -2.01; O 96: -0.83 -3.02 0.23; O 144: 0.44 2.77 -1.46; O 173: 2.70 -0.71 1.74; Ga 53: 2.96 -1.62 0.20; O 141: 1.81 -2.91 -0.50; Zn 71: 0.77 3.45 0.46; In 24: -1.24 -2.46 2.34; O 150: 3.49 -0.26 -0.91; O 140: -0.95 0.67 -3.43; O 121: -2.34 1.86 2.14; O 109: -2.20 -1.80 -2.40; O 117: 0.72 -2.34 -3.12", "O": "atom 94", "is": "a hydroxyl's O", "neighbours_(and_how_many_O_each_metal_has)": "In at 2.09 Å (5 O), In at 2.19 Å (6 O); H at 0.985 Å", "from_the_defect_Å": 0.98, "in_the_perfect_film": "Ga at 1.96 Å (5 O), In at 2.02 Å (5 O), In at 2.09 Å (6 O)", "moved_from_there_Å": 0.46, "initial-state_shift_in_r²SCAN_eV": 0.63, "of_which_the_change_from_the_perfect_film_eV": 1.22, "absorption_in_the_perfect_film": {"cross-section_in_Mb_at_every_0.5_eV_from_528_eV": {"r²SCAN, whole hole": "0.00 0.00 0.00 0.00 0.01 0.04 0.11 0.24 0.42 0.60 0.67 0.70 0.70 0.67 0.73 0.69 0.57 0.59 0.70 0.78 0.81 0.79 0.79 0.75 0.65 0.58 0.57 0.56 0.51 0.45 0.41 0.40 0.38 0.36 0.32 0.28 0.28 0.27 0.30 0.34 0.38", "r²SCAN, half a hole": "0.00 0.00 0.00 0.01 0.03 0.08 0.15 0.25 0.40 0.58 0.69 0.72 0.68 0.75 0.80 0.68 0.60 0.68 0.79 0.85 0.85 0.91 0.95 0.89 0.81 0.81 0.80 0.73 0.66 0.59 0.55 0.51 0.46 0.41 0.36 0.33 0.30 0.32 0.36 0.42 0.45", "LAK, whole hole": "0.00 0.00 0.00 0.00 0.02 0.05 0.13 0.26 0.43 0.58 0.63 0.68 0.69 0.67 0.71 0.66 0.54 0.57 0.68 0.76 0.79 0.77 0.75 0.71 0.63 0.56 0.56 0.56 0.50 0.44 0.41 0.39 0.37 0.34 0.31 0.28 0.27 0.27 0.29 0.34 0.38"}, "peaks_in_eV_(and_Mb)": {"r²SCAN, whole hole": "533.7 (0.71), 535.1 (0.73), 538.0 (0.81)", "r²SCAN, half a hole": "533.4 (0.72), 534.9 (0.81), 538.9 (0.95)", "LAK, whole hole": "533.8 (0.70), 535.1 (0.72), 538.0 (0.79)"}, "edge_eV": {"r²SCAN, whole hole": 531.52, "r²SCAN, half a hole": 531.48, "LAK, whole hole": 531.46}, "mean_energy_eV": {"r²SCAN, whole hole": 538.61, "r²SCAN, half a hole": 538.88, "LAK, whole hole": 538.6}}, "absorption_with_the_defect": {"cross-section_in_Mb_at_every_0.5_eV_from_528_eV": {"r²SCAN, whole hole": "0.00 0.00 0.00 0.00 0.00 0.00 0.00 0.00 0.02 0.05 0.14 0.28 0.45 0.64 0.74 0.79 0.86 0.95 1.01 1.01 1.09 1.29 1.38 1.30 1.01 0.73 0.55 0.44 0.40 0.39 0.39 0.32 0.27 0.27 0.30 0.34 0.33 0.31 0.30 0.29 0.28", "r²SCAN, half a hole": "0.00 0.00 0.00 0.00 0.00 0.00 0.00 0.01 0.03 0.08 0.15 0.23 0.37 0.56 0.70 0.71 0.71 0.74 0.69 0.69 0.81 1.01 1.27 1.60 1.62 1.34 1.02 0.79 0.70 0.67 0.55 0.43 0.38 0.38 0.40 0.40 0.38 0.36 0.34 0.32 0.32", "LAK, whole hole": "0.00 0.00 0.00 0.00 0.00 0.00 0.00 0.00 0.01 0.04 0.12 0.25 0.40 0.59 0.73 0.82 0.90 0.98 1.03 1.00 1.03 1.23 1.32 1.26 1.02 0.74 0.56 0.45 0.39 0.38 0.39 0.35 0.28 0.26 0.29 0.33 0.33 0.30 0.29 0.29 0.28"}, "peaks_in_eV_(and_Mb)": {"r²SCAN, whole hole": "539.0 (1.38), 545.6 (0.34)", "r²SCAN, half a hole": "536.4 (0.74), 539.8 (1.66)", "LAK, whole hole": "537.0 (1.03), 539.0 (1.32), 545.7 (0.33)"}, "edge_eV": {"r²SCAN, whole hole": 533.41, "r²SCAN, half a hole": 533.58, "LAK, whole hole": 533.51}, "mean_energy_eV": {"r²SCAN, whole hole": 539.23, "r²SCAN, half a hole": 539.88, "LAK, whole hole": 539.26}}, "change_from_the_perfect_film_eV": {"edge": {"r²SCAN, whole hole": 1.89, "r²SCAN, half a hole": 2.1, "LAK, whole hole": 2.05}, "mean energy": {"r²SCAN, whole hole": 0.62, "r²SCAN, half a hole": 1.0, "LAK, whole hole": 0.66}}, "run_times": ["r²SCAN ground state, with core levels and field gradients, in VASP, 2 runs (174 to 175 atoms): 734 to 767 s each on 16 vCPUs (AMD EPYC).", "r²SCAN single point with a core hole, and its absorption at that density, in VASP, 2 runs (174 to 175 atoms): 1,724 to 3,158 s each on 16 vCPUs (AMD EPYC).", "r²SCAN single point with half a core hole, and its absorption at that density, in VASP, 2 runs (174 to 175 atoms): 1,822 to 2,062 s each on 16 vCPUs (AMD EPYC).", "LAK single point with a core hole, and its absorption at that density, in VASP, 2 runs (174 to 175 atoms): 2,284 to 3,803 s each on 16 vCPUs (AMD EPYC, Intel Xeon).", "LAK ground state, with core levels and field gradients, in VASP, 2 runs (174 to 175 atoms): 827 to 875 s each on 16 vCPUs (AMD EPYC)."]}